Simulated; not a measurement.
{"formula": "CaLaAsS", "space_group": "R3m", "property": "electronic permittivity and Born charges", "method": {"name": "HSE06 perturbation theory, with the ions held, on the structure from r²SCAN+rVV10", "program": "dft", "known_error": "In our tests of HSE06 on 19 crystals without moments, the electronic permittivity was typically 2% from the measured one, and at worst 35% too low."}, "notes": ["The indices and the reflectance, at normal incidence, hold well below the gap and above the vibrations, and the polarisability is by Clausius and Mossotti's relation. A single permittivity is a mean over directions, and the single index and the reflectance follow from the mean electronic permittivity. The principal indices are listed lowest first, and the birefringence is their spread.", "Tensors have x along a and y in the plane of a and b, and a Born tensor is that of the atom at its site's listed position, with a row for each direction of the field.", "The structure's stability wasn't tested in HSE06."], "caution": "Some of these results are doubtful; see the notes after them.", "structure": {"cell": {"a": 4.251, "c": 20.374}, "sites": [["Ca", "3a", 0, 0, 0], ["La", "3a", 0, 0, 0.4983], ["As", "3a", 0, 0, 0.7497], ["S", "3a", 0, 0, 0.2511]], "relaxed_in": "r²SCAN+rVV10", "starting_structure": "a calculated one from the Alexandria database"}, "values": {"electronic_permittivity": 7.67, "refractive_index": 2.77, "principal_refractive_indices": [2.627, 2.837, 2.837], "birefringence": 0.21, "reflectance_below_the_gap": 0.22, "electronic_polarisability_Å3_per_formula_unit": 17.5, "electronic_permittivity_tensor": [[8.05, 0, 0], [0, 8.05, 0], [0, 0, 6.9]], "born_charges_e": [{"site": "Ca", "mean": 2.41, "tensor": [[2.25, 0, 0], [0, 2.25, 0], [0, 0, 2.73]]}, {"site": "La", "mean": 3.95, "tensor": [[4.39, 0, 0], [0, 4.39, 0], [0, 0, 3.07]]}, {"site": "As", "mean": -3.4, "tensor": [[-3.71, 0, 0], [0, -3.71, 0], [0, 0, -2.77]]}, {"site": "S", "mean": -2.97, "tensor": [[-2.93, 0, 0], [0, -2.93, 0], [0, 0, -3.04]]}]}, "ground_state": {"method": "r²SCAN+rVV10", "program": "dft", "energy_above_hull_meV_per_atom": 94, "magnetic_order": "none"}, "notes_on_the_results": {"notes": ["Where the gap without exact exchange is narrow or closed, as it is here, HSE06's electronic permittivity can be far off.", "The remaining notes are on the crystal's structure and ground state.", "At its size, the gap in r²SCAN+rVV10 is typically 20 to 40% too narrow, by our tests, and can be under half the real one."]}, "run_times": {"this_property": ["HSE06 single point (4 atoms, 108 k-points): 16 s on 16 vCPUs (Intel Xeon).", "HSE06 DFPT permittivity and Born charges with their ground state (4 atoms, 108 k-points, 864-point k-mesh for the field's response in a reduced basis, 1,176-point k-mesh for the sum of the electric susceptibility, 3×3×3 k-mesh for the exact exchange in that response): 8.0 min on 32 vCPUs (Intel Xeon).", "Together these used 4.3 vCPU-hours."]}}